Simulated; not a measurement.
{"material": "amorphous Co₄₀Fe₄₀Y₂₀", "nominal_atomic_percent": {"Co": 40.0, "Fe": 40.0, "Y": 20.0}, "how_its_cells_were_made": "The learned potential PET-OMat-S 1.0 cooled 4 melts of about 100 atoms (starting temperature 1600 to 1700 K) at 12 to 13 K/ps, with its pressure corrected to DFT's, to 45% of their starting temperature, and then to 300 K in a few ps. VASP, in r²SCAN at one k-point, with collinear spin from a ferromagnetic start, then relaxed each glass's atoms and volume at 0 K. So fast a quench leaves more disorder than a real glass has, and the composition may really crystallise or unmix.", "cell": "Number 2 of 4. One cell's values scatter about the glass's.", "atoms_in_the_cell": {"Co": 40, "Fe": 40, "Y": 20}, "structure": {"method": "A learned potential's quench, relaxed in r²SCAN by VASP.", "cubic_cell_side_angstrom": 11.526, "positions_angstrom": {"Co": [[3.84, 2.97, 8.16], [0.87, 0.25, 6.81], [6.28, 4.66, 2.44], [9.66, 4.68, 10.62], [8.11, 3.24, 9.62], [1.07, 5.1, 2.34], [10.42, 5.96, 2.9], [2.07, 10.04, 5.9], [7.48, 8.85, 0.14], [10.66, 0.35, 8.96], [0.28, 1.81, 5.04], [9.92, 4.4, 7.89], [6.38, 6.21, 7.34], [0.92, 7.44, 2.94], [5.22, 10.23, 1.6], [10.56, 3.74, 1.52], [3.55, 8.38, 6.41], [8.77, 5.39, 1.33], [6.53, 10.83, 7.14], [4.77, 8.07, 1.18], [10.08, 0.59, 6.34], [4.65, 2.5, 2.99], [5.02, 3.22, 0.68], [11.4, 2.31, 7.57], [0.4, 5.87, 4.69], [3.21, 3.81, 10.67], [3.9, 6.22, 2.21], [11.03, 7.97, 10.46], [5.22, 9.02, 7.79], [4.55, 6.38, 5.71], [0.39, 4.13, 6.19], [8.63, 9.6, 3.75], [5.63, 6.76, 3.52], [8.53, 10.61, 5.77], [5.64, 3.95, 9.67], [9.27, 10.05, 10.48], [4.4, 1.77, 10.23], [1.04, 2.46, 2.37], [5.03, 0.9, 1.17], [8.7, 6.48, 6.89]], "Fe": [[8.66, 0.9, 10.23], [4.71, 5.38, 0.16], [8.48, 11.28, 8.14], [4.65, 4.53, 4.19], [5.44, 4.03, 6.71], [6.91, 2.44, 2.07], [8.63, 6.93, 11.01], [7.52, 1.42, 6.25], [11.1, 6.45, 6.83], [6.62, 2.0, 11.07], [0.12, 10.18, 10.22], [2.01, 6.57, 6.61], [6.76, 6.73, 1.26], [8.79, 2.69, 0.52], [6.76, 3.0, 4.58], [6.42, 1.87, 8.44], [9.58, 5.27, 5.2], [7.1, 4.59, 11.45], [2.66, 6.04, 4.16], [2.82, 1.94, 0.76], [6.81, 8.78, 2.59], [11.12, 3.74, 3.84], [3.04, 4.45, 6.25], [6.98, 5.39, 5.1], [10.57, 2.65, 9.97], [8.57, 4.12, 3.28], [2.09, 2.28, 6.59], [11.0, 5.97, 0.41], [9.1, 2.02, 8.01], [9.95, 7.82, 4.76], [3.1, 4.09, 1.84], [8.18, 6.75, 3.35], [10.07, 6.47, 9.08], [7.74, 3.94, 7.11], [4.37, 2.38, 5.38], [9.66, 2.96, 5.79], [1.0, 3.7, 0.2], [2.17, 3.5, 4.19], [0.99, 8.14, 5.26], [7.71, 5.53, 9.1]], "Y": [[5.84, 10.85, 10.11], [7.95, 8.51, 8.59], [3.93, 5.81, 8.53], [3.52, 8.79, 3.59], [6.74, 8.38, 5.52], [0.95, 4.77, 8.97], [6.05, 0.07, 4.1], [10.77, 9.39, 7.35], [2.19, 8.85, 8.68], [5.6, 7.5, 10.26], [2.11, 6.86, 0.22], [11.37, 10.4, 4.09], [2.72, 10.49, 0.46], [2.64, 0.65, 3.78], [10.04, 8.54, 1.51], [11.15, 0.74, 0.61], [1.76, 1.32, 9.53], [9.34, 1.39, 3.55], [7.83, 11.27, 1.24], [3.99, 0.1, 7.23]]}}, "density": {"method": "The volume that VASP's r²SCAN gave after the learned potential's quench.", "known_error": "Against 31 measured amorphous metals it was 3% high on average, and its root-mean-square error in a change was 9%.", "g_per_cm3": 6.91}}